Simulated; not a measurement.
{"formula": "V3WIr4", "space_group": "Cmmm", "property": "electric field gradients and quadrupole couplings", "method": {"name": "r²SCAN", "program": "dft", "known_error": "These runs use the DFT code's usual PAW data, as the ground state did."}, "notes": ["The gradients are for atoms at rest. Vzz is the tensor's principal value of largest size. A coupling is the size of eQVzz/h, for the isotope's tabulated quadrupole moment Q (Stone, IAEA, INDC(NDS)-0833, 2021). A site's number counts its element's sites in the structure's order.", "Spin–orbit coupling is left out, which can move the gradients at and beside W and Ir. In our tests it moved some heavy elements' by next to nothing, and Bi's in Bi₂Se₃ by over half.", "We haven't compared a gradient at W with measurement, so the known error doesn't cover it.", "The gradients are those of the magnetic state, whose order, uneven filling of the orbitals or slight distortion can give a site a gradient or an asymmetry that the structure's symmetry forbids. Where it makes a site's atoms differ, the largest is given. An NQR line leaves out the hyperfine field of that order, which would split it."], "caution": "Some of these results are doubtful; see the notes after them.", "values": {"sites": {"V1": {"Vzz_1e21_V_per_m2": -1.47, "asymmetry": 0.3, "isotope": "51V", "quadrupole_coupling_size_MHz": 1.85, "highest_NQR_line_MHz": 0.392}, "V2": {"Vzz_1e21_V_per_m2": 2.0, "asymmetry": 0.19, "isotope": "51V", "quadrupole_coupling_size_MHz": 2.52, "highest_NQR_line_MHz": 0.538}, "W": {"Vzz_1e21_V_per_m2": -6.54, "asymmetry": 0.12}, "Ir1": {"Vzz_1e21_V_per_m2": 7.3, "asymmetry": 0.53, "Vzz_axis": "at 30° to its shortest bond (to V)", "isotope": "191Ir", "quadrupole_coupling_size_MHz": 144, "highest_NQR_line_MHz": 75.3}, "Ir2": {"Vzz_1e21_V_per_m2": 8.86, "asymmetry": 0.3, "Vzz_axis": "along a", "isotope": "191Ir", "quadrupole_coupling_size_MHz": 175, "highest_NQR_line_MHz": 88.7}}}, "structure": {"cell": {"a": 7.397, "b": 7.781, "c": 3.89}, "sites": [["V", "2a", 0, 0, 0], ["V", "4j", 0, 0.2637, 0.5], ["W", "2b", 0.5, 0, 0], ["Ir", "4e", 0.25, 0.25, 0], ["Ir", "4h", 0.2354, 0, 0.5]], "relaxed_in": "r²SCAN", "starting_structure": "a calculated one, made by putting other elements into a structure from the Materials Project or the Crystallography Open Database and relaxing it with the learned potential PET-OMat"}, "ground_state": {"method": "r²SCAN", "program": "dft", "energy_above_hull_meV_per_atom": 41, "magnetic_order": "ferromagnetic", "kind_of_order_is_decided_in_this_method": false}, "notes_on_the_results": {"notes": ["By Löwdin's projections in the DFT code, Ir1's d orbitals hold 7.92 electrons, and dxy + dx²−y² − (dxz + dyz)/2 − dz² is −0.03, with z along the axis of Vzz; Ir2's d orbitals hold 7.92 electrons, and dxy + dx²−y² − (dxz + dyz)/2 − dz² is +0.01, with z along the axis of Vzz. These counts move charge from anions to cations, so they compare only between sites with like neighbours, and to about 0.03 electron. A positive imbalance makes Vzz more positive, but uneven p orbitals, which aren't counted, often outweigh it.", "The gradient at Ir1 and Ir2 is less sure than the known error says.", "At V1, V2 and W, a coarser mesh of k-points may change the gradient by up to a quarter, or by 0.04 × 10²¹ V/m² where it is small.", "The remaining notes are on the crystal's structure and ground state.", "The magnetic order is undecided, since the lowest states are too close to rank with confidence. DFT often gives a metal weak moments that the real one lacks, so this one's may not be real."]}, "run_times": {"this_property": ["r²SCAN single point with electric field gradients (8 atoms, 3,388 k-points, spin-polarised): 2.5 min on 16 vCPUs (Intel Xeon).", "r²SCAN single point with electric field gradients on a coarser k-mesh as a check (8 atoms, 1,600 k-points, spin-polarised): 96 s on 16 vCPUs (Intel Xeon).", "r²SCAN single point (8 atoms, 1,000 k-points, spin-polarised): 36 s on 16 vCPUs (AMD EPYC).", "Together these used 76 vCPU-minutes."]}}